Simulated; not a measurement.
{"formula": "SrAg2AlSe4", "space_group": "I222", "property": "orbital make-up of the electronic states", "method": {"name": "r²SCAN+rVV10, with Löwdin's projections of the states", "program": "our DFT code", "known_error": "In our tests on 61 crystals, our DFT code and VASP agreed within 0.05 eV on a centre and 1 point on a share nine times in ten, but another choice of orbitals often changes a share by 10 to 60% of itself, and typically moves a centre by 0.1 eV, or by 0.3 for an early metal's d and 0.7 for a metal's p."}, "notes": ["Our DFT code projects the states on free atoms' orbitals, made orthogonal by Löwdin's method, and our own script averages over energy, so counts and shares are approximate.", "A shell's centre is the mean energy of the middle 80% of its filled states, over all its element's atoms, and its marks are the means around their 10% and 90% points. Its count includes its share of the bonds, so a formally empty shell has one too.", "Energies are from the Fermi level, and states are counted down to −12 eV, or −17 for Al 3p and Se 4p. A shell may have gaps between its marks, so its centre is a mean and needn't be a level. Weight in a distant band can pull a mark far out, and the centre too.", "Densities of states are of both spins, and are converged to about 5%, except beside narrow peaks and in dips. Those at the Fermi level are averaged over about 0.1 eV, so beside a steep edge they take in its tail.", "The rest of the states lies in shells that aren't named, such as most elements' outer s, or in no orbital, as between the atoms. Most metals' empty p shells aren't projected on, so their neighbours' counts and shares take in part of that weight.", "The empty d shell of Sr is projected on for the shares, and not for the counts.", "The d shell of Sr is wide enough to take in part of the neighbours' states, so its weight at the Fermi level can be too high.", "These states are calculated without spin–orbit coupling, which would split Se 4p."], "values": {"filled_shells": {"Ag 4d": {"electrons_per_atom": 9.7, "centre_eV": -4.0, "lower_mark_eV": -5.0, "upper_mark_eV": -2.4}, "Al 3p": {"electrons_per_atom": 1.7, "centre_eV": null, "lower_mark_eV": null, "upper_mark_eV": -1.9}, "Se 4p": {"electrons_per_atom": 4.9, "centre_eV": -2.57, "lower_mark_eV": -5.1, "upper_mark_eV": -0.8}}, "states_at_the_fermi_level_per_eV_per_atom": 0.34, "mean_states_per_eV_per_atom_in_ranges_from_the_fermi_level": {"−1.5 to 0 eV": 0.57, "−0.3 to 0 eV": 0.34, "0 to 0.3 eV": 0.24, "0 to 1.5 eV": 0.084}, "shares_at_the_fermi_level_percent": {"Se 4p": 69, "Ag 4d": 20, "Sr 4d": 2, "Al 3p": 1, "the rest": 7}, "states_at_the_fermi_level_per_eV_per_atom_of_its_element": {"Ag 4d": 0.28, "Sr 4d": 0.049, "Al 3p": 0.04, "Se 4p": 0.47}}, "structure": {"cell": {"a": 7.033, "b": 7.08, "c": 7.778}, "sites": [["Ag", "4i", 0, 0, 0.3052], ["Sr", "2b", 0.5, 0, 0], ["Al", "2d", 0, 0.5, 0], ["Se", "8k", 0.1975, 0.2988, 0.169]], "relaxed_in": "r²SCAN+rVV10", "starting_structure": "a calculated one from the Alexandria database"}, "ground_state": {"method": "r²SCAN+rVV10", "program": "our DFT code", "energy_above_hull_meV_per_atom": 27, "magnetic_order": "none"}, "notes_on_the_results": {"notes": ["Part of Al 3p lies far down, among the s bands, which pull its lower mark down to −12.8 eV, and can pull its centre too, which comes out at −6.43 eV, so neither is given as a value.", "Within 1.5 eV of the Fermi level the density of states, per eV and atom and averaged over about 0.1 eV, is highest (0.89) at −1.35 eV. Within 1.5 eV of the Fermi level it is lowest (0.000) at the upper end of that range."]}, "run_times": {"this_property": ["Our DFT code, r²SCAN+rVV10 single point with density of states, 2 runs (8 atoms, 7×7×7 k-mesh, 13×13×13 k-mesh for the density of states): 48 to 49 s each on 16 vCPUs (AMD EPYC).", "Of these, the runs added for the analysis of the shells (methods run: r²SCAN+rVV10) used 13 vCPU-minutes.", "Of these, the runs added for the analysis of the Fermi level (methods run: r²SCAN+rVV10) used 13 vCPU-minutes.", "A calculation may also rest on runs that weren't added for it."]}}